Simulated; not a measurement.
{"formula": "YBiRuO6", "space_group": "P-31c", "property": "magnetic moments under pressure", "method": {"name": "r²SCAN, from cells of slightly less and more volume with the shape and atoms relaxed, at 0 K", "program": "dft", "known_error": "In our tests of r²SCAN on three strongly magnetic metals, the net moment's fall with pressure was within 12% of the measured one in two of them, but three times too small in YFe₂, and in 29 crystals whose d ln m/d ln V was 1 or more, another meta-GGA found no magnetic order in half, and typically differed by a factor of two in the rest."}, "notes": ["The values leave out spin–orbit coupling.", "The remaining notes are on the crystal's structure and ground state.", "Without a U, r²SCAN can turn an insulating oxide or halide with moments into a metal.", "The magnetic orders were compared without spin–orbit coupling, which is strong on Ru, and can change which is lowest.", "r²SCAN can give a metal moments that are too large, or that the real one lacks, and can choose the wrong order."], "structure": {"cell": {"a": 5.486, "c": 9.245}, "sites": [["Y", "2c", "1/3", "2/3", 0.25], ["Bi", "2b", 0, 0, 0], ["Ru", "2d", "2/3", "1/3", 0.25], ["O", "12i", 0.0405, 0.3738, 0.6322]], "relaxed_in": "r²SCAN", "starting_structure": "a calculated one from the Alexandria database"}, "values": {"log_moment_slope_with_log_volume": -1.47, "hydrostatic_bulk_modulus_GPa": 96.9}, "ground_state": {"method": "r²SCAN", "program": "dft", "energy_above_hull_meV_per_atom": 112, "magnetic_order": "ferromagnetic"}, "notes_on_the_results": {"notes": ["With 2% less and more volume (steps of 0.02 in ln V), and the shape and atoms relaxed, in the same magnetic order, the pressure changes by +2.01 and −1.86 GPa, which is a bulk modulus of 96.9 GPa. Each 1% of volume changes a by 0.14% and c by 0.71%.", "The integral of the spin density's size, which is 0.27 μB per atom, changes by +3.05% when squeezed and by −2.84% when stretched, so d ln m/d ln V is −1.47. The net moment changes by +0.042 and −0.026 μB per formula unit."]}, "run_times": {"this_property": ["r²SCAN relaxation in a fixed cell, 5 runs (18 atoms, 486 k-points, spin-polarised): from 22 s (2 steps) to 47 s (4 steps) on 16 vCPUs (AMD EPYC), summing to 2.7 min."]}}